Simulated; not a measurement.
{"series": "Reductive elimination of H–SMe from MH3(SMe), in the gas", "what_changes": "the central atom, M", "about": "These values are gathered from the members' own records, and the series may have further members that aren't given here. A pair of members is compared in the methods that have both. The methods disagree on it if two put it in opposite orders, each by more than any stated margin, and it's otherwise too close to tell if one is within that margin. Signs are counted likewise. A percentage is null where the mean size is within the margin. Agreement between methods doesn't show that they're right.", "quantities": [{"quantity": "the reaction's enthalpy at 298 K, in kJ/mol", "methods_and_checks": ["Single points, in Gaussian bases, on PBE0-D3(BJ) structures, with shared vibrational and spin–orbit terms. CCSD(T) is in a triple-zeta basis, with MP2's correction to quadruple zeta. A member may never have been made. The check that follows covers only the members that are marked as within it. On 16 measured enthalpies of reductive elimination (of H2, CH4, SiH4 or a halogen, mostly from groups 13 and 14), ωB97M-V is off by a mean of 11 kJ/mol (3.7%), and passes the marks that were set beforehand."], "members": [{"member": "SiH3(SMe)", "ωB97M-V": 272.7, "PBE0-D3(BJ)": 291.4, "r²SCAN-D4": 298.8, "ωB97M(2)": 277.5, "CCSD(T)": 274.4}, {"member": "GeH3(SMe)", "ωB97M-V": 180.1, "PBE0-D3(BJ)": 197.9, "r²SCAN-D4": 204.8, "ωB97M(2)": 191.7, "CCSD(T)": 186.3}, {"member": "SnH3(SMe)", "ωB97M-V": 125.5, "PBE0-D3(BJ)": 133.6, "r²SCAN-D4": 137.0, "ωB97M(2)": 129.3, "CCSD(T)": 121.9}], "agreement": {"margin": 4.0, "all methods": {"on_each_member's_sign": {"agree": 3, "disagree": 0}, "on_each_pair's_order": {"agree": 3, "disagree": 0}}, "PBE0-D3(BJ) against ωB97M-V": {"on_each_member's_sign": {"agree": 3, "disagree": 0}, "on_each_pair's_order": {"agree": 3, "disagree": 0}, "mean_difference": 14.9, "mean_absolute_difference_as_percent_of_the_mean_size": 7.7, "mean_absolute_difference_in_changes_between_members_as_percent_of_their_mean_size": 7.2}, "r²SCAN-D4 against ωB97M-V": {"on_each_member's_sign": {"agree": 3, "disagree": 0}, "on_each_pair's_order": {"agree": 3, "disagree": 0}, "mean_difference": 20.8, "mean_absolute_difference_as_percent_of_the_mean_size": 10.8, "mean_absolute_difference_in_changes_between_members_as_percent_of_their_mean_size": 9.9}, "ωB97M(2) against ωB97M-V": {"on_each_member's_sign": {"agree": 3, "disagree": 0}, "on_each_pair's_order": {"agree": 3, "disagree": 0}, "mean_difference": 6.73, "mean_absolute_difference_as_percent_of_the_mean_size": 3.5, "mean_absolute_difference_in_changes_between_members_as_percent_of_their_mean_size": 5.3}, "CCSD(T) against ωB97M-V": {"on_each_member's_sign": {"agree": 3, "disagree": 0}, "on_each_pair's_order": {"agree": 3, "disagree": 0}, "mean_difference": 1.43, "mean_absolute_difference_as_percent_of_the_mean_size": 2.0, "mean_absolute_difference_in_changes_between_members_as_percent_of_their_mean_size": 6.7}}}, {"quantity": "the saddle point's enthalpy over the separate reactants at 298 K, in kJ/mol", "methods_and_checks": ["Single points, in Gaussian bases, on PBE0-D3(BJ) structures, with shared vibrational and spin–orbit terms. CCSD(T) is in a triple-zeta basis, with MP2's correction to quadruple zeta. A member may never have been made. The check that follows covers only the members that are marked as within it. A check on 9 measured activation energies (of β-hydride elimination from alkyls of B, Al and Ga, and of the decay of SiH4, Si2H6 and GeH4) missed its marks, as only 5 gave a saddle in PBE0. With ωB97M-V added for such saddles, 9 of the same cases give one, and ωB97M-V is off by a mean of 10 kJ/mol (6.3%), and most on Si2H6, whose saddle lies under its products. Its changes between like molecules are 83% off, and too few are clear for a verdict."], "members": [{"member": "SiH3(SMe)", "note": "In enthalpy the saddle lies below the separate products, so parting those takes more than this barrier.", "ωB97M-V": 252.2, "PBE0-D3(BJ)": 235.9, "r²SCAN-D4": 231.7, "ωB97M(2)": 257.1, "CCSD(T)": 251.2}, {"member": "GeH3(SMe)", "ωB97M-V": 201.9, "PBE0-D3(BJ)": 185.6, "r²SCAN-D4": 176.6, "ωB97M(2)": 206.3, "CCSD(T)": 195.1}, {"member": "SnH3(SMe)", "ωB97M-V": 183.7, "PBE0-D3(BJ)": 162.7, "r²SCAN-D4": 152.0, "ωB97M(2)": 183.5, "CCSD(T)": 170.4}], "agreement": {"margin": 4.0, "all methods": {"on_each_member's_sign": {"agree": 3, "disagree": 0}, "on_each_pair's_order": {"agree": 3, "disagree": 0}}, "PBE0-D3(BJ) against ωB97M-V": {"on_each_member's_sign": {"agree": 3, "disagree": 0}, "on_each_pair's_order": {"agree": 3, "disagree": 0}, "mean_difference": -17.9, "mean_absolute_difference_as_percent_of_the_mean_size": 8.4, "mean_absolute_difference_in_changes_between_members_as_percent_of_their_mean_size": 6.9}, "r²SCAN-D4 against ωB97M-V": {"on_each_member's_sign": {"agree": 3, "disagree": 0}, "on_each_pair's_order": {"agree": 3, "disagree": 0}, "mean_difference": -25.8, "mean_absolute_difference_as_percent_of_the_mean_size": 12.2, "mean_absolute_difference_in_changes_between_members_as_percent_of_their_mean_size": 16.4}, "ωB97M(2) against ωB97M-V": {"on_each_member's_sign": {"agree": 3, "disagree": 0}, "on_each_pair's_order": {"agree": 3, "disagree": 0}, "mean_difference": 3.03, "mean_absolute_difference_as_percent_of_the_mean_size": 1.5, "mean_absolute_difference_in_changes_between_members_as_percent_of_their_mean_size": 7.4}, "CCSD(T) against ωB97M-V": {"on_each_member's_sign": {"agree": 3, "disagree": 0}, "on_each_pair's_order": {"agree": 3, "disagree": 0}, "mean_difference": -7.03, "mean_absolute_difference_as_percent_of_the_mean_size": 3.3, "mean_absolute_difference_in_changes_between_members_as_percent_of_their_mean_size": 18.0}}}]}